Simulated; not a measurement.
{"material": "amorphous Ho₀.₆Ta₀.₄O₁.₉ on GaN", "family": "amorphous insulators on GaN and silicon carbide", "design": {"channel": "GaN", "host": "Ho", "guest": "Ta", "share": 0.4, "nitrogen": 0}, "what": "one cell of amorphous Ho₀.₆Ta₀.₄O₁.₉", "formula": "Ho20Ta14O65", "method": "Quenched from the melt with the learned potential PET-MAD, which also gave the vibrations, and relaxed with its cell in r²SCAN (our DFT code). The gap with vibrations is from one snapshot, so its difference from the gap at rest is noisy. A gap is at Γ. It passes over one filled level for every 20 anions, and up to as many empty ones that are spread over fewer than ten atoms. The optical permittivity is from r²SCAN in VASP.", "check_against_measurements": {"summary": "Barriers for holes were compared with 18 photoemission values from three groups, mostly of simple oxides on GaN. A change of insulator within one group's values was 0.63 eV off, against 1.03 eV for predicting no change, but among the metal oxides alone it was hardly better than predicting no change. Barriers for electrons failed the same check (1.6 eV off, no better than no change), and oxynitrides, the interface's own dipole and the other properties are unchecked.", "properties": {"barrier for holes": {"bar": "missed, with an error in a change of 0.63 eV, where 0.5 was allowed and predicting no change gives 1.03", "least_change_taken_as_resolved": "0.65 eV"}}, "failed": {"barrier for electrons": "an error in a change of 1.63 eV, against a bar of 0.50 and 1.60 for predicting no change"}}, "known_limit": "Against 12 measured cases on GaN and SiC, ten of this method's conduction edges were within about 0.8 eV, as often high as low. MgO's was about 3 eV too low, and that of an oxide of Al and Ti 1.5 eV too high. So a change in the barrier for electrons between insulators was no better than predicting none. Where our DFT code holds a lanthanide's 4f shell in the core, it uses pslibrary's PAW files with an added f projector. That projector was set by agreement with VASP, so a repeat in VASP isn't wholly independent.", "caveats": ["The learned potential treated Ho as Y. DFT has Ho with its 4f shell in the core, so the edges leave out any 4f levels.", "By our own rule, a cell is partly crystallised if its cations' strongest Bragg peak is over half a perfect crystal's. Glassy ones have 0.15 to 0.4 of it, and some lie between.", "The hybrid's gaps of these glasses can miss those of real films by about 2 eV either way. Silica's is 9.9 eV against a measured 8.9 (Afanas'ev and Stesmans, 2000), and MgO's barriers on GaN are 2.3 eV for holes and 0.1 for electrons, against a measured 1.2 and 2.8 (Supardan and colleagues, 2019)."], "quench_ps": 13.8, "partly_crystallised": false, "density_g_cm3": 8.489, "optical_permittivity_zz": 4.069, "gap_ev": {"r2scan": 4.21, "hse06": 5.277, "dielectric_dependent_pbe0": 6.008, "dielectric_dependent_pbe0_with_vibrations": 5.808}, "cations": {"Ho": {"anions_around": 6.9, "median_bond_angstrom": 2.292}, "Ta": {"anions_around": 5.786, "median_bond_angstrom": 1.959}}, "largest_force_left_ev_angstrom": 0.019, "structure_from_learned_potential": {"lattice_angstrom": [[11.095, 0.0, 0.0], [0.0, 11.095, 0.0], [0.0, 0.0, 11.095]], "sites_fractional": [["O", 0.5365, 0.9831, 0.5529], ["Ho", 0.5894, 0.0866, 0.3931], ["Ho", 0.072, 0.7793, 0.8721], ["O", 0.674, 0.6022, 0.7971], ["O", 0.8994, 0.794, 0.2699], ["O", 0.248, 0.6784, 0.9718], ["O", 0.4955, 0.5582, 0.0208], ["Ho", 0.4691, 0.3614, 0.7456], ["O", 0.678, 0.9822, 0.0831], ["O", 0.7837, 0.0606, 0.4812], ["Ta", 0.2392, 0.7887, 0.1101], ["O", 0.5092, 0.7295, 0.6646], ["O", 0.5469, 0.4798, 0.605], ["O", 0.9311, 0.0434, 0.2639], ["O", 0.8607, 0.1442, 0.7032], ["Ho", 0.0468, 0.3665, 0.0573], ["O", 0.3869, 0.3829, 0.4336], ["O", 0.3001, 0.6185, 0.5018], ["Ho", 0.1558, 0.9221, 0.5903], ["O", 0.8994, 0.2828, 0.1644], ["O", 0.6494, 0.9383, 0.7436], ["Ho", 0.758, 0.6646, 0.3738], ["O", 0.6852, 0.4762, 0.3242], ["O", 0.6172, 0.2913, 0.448], ["Ta", 0.8599, 0.9399, 0.3718], ["O", 0.3674, 0.5595, 0.7865], ["O", 0.7071, 0.1618, 0.2414], ["O", 0.1667, 0.6699, 0.2435], ["Ta", 0.5781, 0.5163, 0.1563], ["O", 0.015, 0.9181, 0.7446], ["Ho", 0.7783, 0.2662, 0.5671], ["Ta", 0.7484, 0.326, 0.2404], ["O", 0.1233, 0.1979, 0.147], ["O", 0.2792, 0.3973, 0.6528], ["O", 0.8368, 0.4237, 0.8605], ["O", 0.4599, 0.5337, 0.2837], ["O", 0.5646, 0.3375, 0.1835], ["Ho", 0.5692, 0.8387, 0.1687], ["O", 0.7802, 0.5256, 0.5488], ["O", 0.6668, 0.2851, 0.7384], ["O", 0.1303, 0.3667, 0.4094], ["Ta", 0.2518, 0.5686, 0.6529], ["Ho", 0.9717, 0.4677, 0.4872], ["O", 0.4291, 0.1842, 0.6632], ["O", 0.1958, 0.9368, 0.2017], ["Ta", 0.0021, 0.6724, 0.1982], ["Ho", 0.8313, 0.9423, 0.6593], ["O", 0.052, 0.7799, 0.071], ["Ta", 0.7903, 0.2372, 0.8497], ["Ta", 0.49, 0.0333, 0.7137], ["O", 0.8644, 0.3166, 0.3894], ["Ho", 0.3956, 0.7586, 0.8352], ["O", 0.941, 0.5786, 0.3339], ["O", 0.6997, 0.8771, 0.3439], ["Ta", 0.9863, 0.4665, 0.7812], ["Ta", 0.3116, 0.0188, 0.3186], ["O", 0.1609, 0.1062, 0.6413], ["O", 0.542, 0.8235, 0.9606], ["O", 0.5316, 0.0696, 0.8814], ["O", 0.737, 0.4536, 0.1035], ["Ta", 0.6772, 0.923, 0.9167], ["Ho", 0.0335, 0.2113, 0.319], ["O", 0.2556, 0.9049, 0.9772], ["Ta", 0.1944, 0.069, 0.0515], ["O", 0.9506, 0.6267, 0.8304], ["Ho", 0.2645, 0.497, 0.3188], ["O", 0.2204, 0.1559, 0.9149], ["Ho", 0.8531, 0.0932, 0.0829], ["Ho", 0.0534, 0.1104, 0.8054], ["O", 0.1734, 0.0992, 0.3948], ["Ho", 0.4591, 0.804, 0.4887], ["Ho", 0.3134, 0.4841, 0.9736], ["Ho", 0.7863, 0.5993, 0.9568], ["O", 0.7085, 0.2306, 0.9956], ["O", 0.9564, 0.2457, 0.9141], ["O", 0.3569, 0.0913, 0.1469], ["O", 0.9579, 0.5557, 0.0848], ["Ho", 0.2699, 0.2351, 0.5281], ["O", 0.6686, 0.6688, 0.1776], ["O", 0.12, 0.4372, 0.8792], ["Ta", 0.5395, 0.45, 0.4355], ["O", 0.3981, 0.1445, 0.3961], ["O", 0.474, 0.9395, 0.3128], ["O", 0.0774, 0.5472, 0.642], ["O", 0.388, 0.7596, 0.1728], ["Ho", 0.5093, 0.1923, 0.0431], ["O", 0.2117, 0.7361, 0.7211], ["O", 0.2875, 0.8934, 0.4434], ["O", 0.5763, 0.6414, 0.4519], ["O", 0.9461, 0.3558, 0.6529], ["O", 0.8039, 0.0522, 0.8913], ["O", 0.7959, 0.8044, 0.925], ["O", 0.7571, 0.7617, 0.5782], ["Ta", 0.6565, 0.6326, 0.6361], ["O", 0.3609, 0.9301, 0.7229], ["O", 0.0363, 0.0207, 0.9981], ["O", 0.4298, 0.3287, 0.9324], ["O", 0.9666, 0.9008, 0.4977], ["O", 0.2147, 0.4399, 0.1362]]}, "structure_after_r2scan": {"lattice_angstrom": [[10.875, 0.114, -0.169], [0.114, 10.995, -0.06], [-0.169, -0.06, 11.246]], "sites_fractional": [["O", 0.5329, 0.9796, 0.5562], ["Ho", 0.5875, 0.083, 0.3983], ["Ho", 0.0605, 0.7991, 0.8862], ["O", 0.688, 0.5957, 0.7922], ["O", 0.8987, 0.7979, 0.275], ["O", 0.2408, 0.6693, 0.976], ["O", 0.485, 0.5645, 0.02], ["Ho", 0.4715, 0.3643, 0.7432], ["O", 0.69, 0.9852, 0.0813], ["O", 0.7839, 0.0657, 0.4873], ["Ta", 0.2431, 0.7771, 0.1125], ["O", 0.505, 0.7286, 0.6695], ["O", 0.548, 0.4834, 0.6048], ["O", 0.9294, 0.0507, 0.2642], ["O", 0.8668, 0.1452, 0.7078], ["Ho", 0.0348, 0.3675, 0.0467], ["O", 0.3838, 0.383, 0.4345], ["O", 0.3025, 0.6287, 0.5062], ["Ho", 0.1576, 0.9125, 0.6008], ["O", 0.8947, 0.2878, 0.1615], ["O", 0.6514, 0.9356, 0.7465], ["Ho", 0.7555, 0.67, 0.3795], ["O", 0.683, 0.4759, 0.3243], ["O", 0.6144, 0.2912, 0.4546], ["Ta", 0.8631, 0.9472, 0.3709], ["O", 0.3683, 0.558, 0.7905], ["O", 0.6916, 0.1665, 0.2468], ["O", 0.1723, 0.6655, 0.2454], ["Ta", 0.5707, 0.5289, 0.1575], ["O", 0.0129, 0.9219, 0.7402], ["Ho", 0.7824, 0.262, 0.5673], ["Ta", 0.7406, 0.3264, 0.2359], ["O", 0.1033, 0.18, 0.1296], ["O", 0.2812, 0.4003, 0.6474], ["O", 0.8599, 0.4182, 0.8747], ["O", 0.4529, 0.5312, 0.2846], ["O", 0.5591, 0.3458, 0.1732], ["Ho", 0.5722, 0.8532, 0.1714], ["O", 0.7823, 0.5346, 0.5422], ["O", 0.6714, 0.2912, 0.7367], ["O", 0.1296, 0.3675, 0.4066], ["Ta", 0.2546, 0.5746, 0.652], ["Ho", 0.969, 0.4654, 0.4855], ["O", 0.4293, 0.1845, 0.6639], ["O", 0.2025, 0.9337, 0.1964], ["Ta", 0.001, 0.6731, 0.2035], ["Ho", 0.828, 0.9449, 0.6535], ["O", 0.0491, 0.7811, 0.0815], ["Ta", 0.7917, 0.2354, 0.8525], ["Ta", 0.4873, 0.0298, 0.7155], ["O", 0.864, 0.3127, 0.3894], ["Ho", 0.3904, 0.7565, 0.844], ["O", 0.9415, 0.5809, 0.3365], ["O", 0.6989, 0.8905, 0.3437], ["Ta", 0.9911, 0.4765, 0.7758], ["Ta", 0.304, 0.0152, 0.3232], ["O", 0.1623, 0.1031, 0.6355], ["O", 0.5472, 0.8212, 0.963], ["O", 0.5301, 0.0655, 0.8823], ["O", 0.7287, 0.4646, 0.1012], ["Ta", 0.6819, 0.9205, 0.9198], ["Ho", 0.0315, 0.2208, 0.3078], ["O", 0.2628, 0.8922, 0.9778], ["Ta", 0.2061, 0.0626, 0.0443], ["O", 0.9557, 0.6327, 0.836], ["Ho", 0.2601, 0.4878, 0.3127], ["O", 0.2291, 0.1495, 0.9113], ["Ho", 0.8835, 0.0907, 0.0704], ["Ho", 0.0588, 0.11, 0.7973], ["O", 0.1684, 0.1069, 0.3879], ["Ho", 0.4525, 0.8023, 0.4924], ["Ho", 0.3099, 0.4745, 0.9706], ["Ho", 0.7899, 0.5979, 0.9579], ["O", 0.711, 0.2326, 0.9953], ["O", 0.9581, 0.2234, 0.9282], ["O", 0.361, 0.0908, 0.1408], ["O", 0.9555, 0.557, 0.0884], ["Ho", 0.2692, 0.2349, 0.5264], ["O", 0.6625, 0.6787, 0.1917], ["O", 0.1224, 0.4254, 0.8733], ["Ta", 0.5379, 0.4509, 0.4366], ["O", 0.3955, 0.144, 0.3959], ["O", 0.4683, 0.9324, 0.32], ["O", 0.0774, 0.5509, 0.6372], ["O", 0.3987, 0.7529, 0.1702], ["Ho", 0.5159, 0.1929, 0.0408], ["O", 0.2078, 0.7374, 0.7281], ["O", 0.2779, 0.8969, 0.4457], ["O", 0.5727, 0.644, 0.453], ["O", 0.9411, 0.3624, 0.6525], ["O", 0.8013, 0.0525, 0.889], ["O", 0.8091, 0.8026, 0.9317], ["O", 0.7508, 0.768, 0.5776], ["Ta", 0.6559, 0.6357, 0.6362], ["O", 0.3557, 0.9275, 0.7238], ["O", 0.0464, 0.9985, 0.9757], ["O", 0.4351, 0.3271, 0.9257], ["O", 0.9691, 0.9007, 0.4981], ["O", 0.2099, 0.4264, 0.1319]]}, "run_times": ["r²SCAN and HSE06 on the channel's crystal in our DFT code (4 atoms): 11 s on 16 vCPUs (Intel Xeon).", "melt, quench and vibrations of the glass with PET-MAD, 6 runs (99 atoms): 1,888 to 2,299 s each on 4 vCPUs (AMD EPYC).", "r²SCAN relaxation of the glass in our DFT code, 6 runs (99 atoms): 182 to 586 s each on 16 vCPUs (Intel Xeon).", "levels of the glass in our DFT code, once with HSE06 and twice with dielectric-dependent PBE0, 6 runs (99 atoms): 315 to 493 s each on 16 vCPUs (Intel Xeon).", "melt and quench of the insulator on the channel with PET-MAD, 10 runs (281 atoms): 806 to 1,570 s each on 16 vCPUs (AMD EPYC, Intel Xeon).", "r²SCAN relaxation of the stack in our DFT code, 10 runs (371 atoms): 533 to 1,137 s each on 16 vCPUs (Intel Xeon)."]}